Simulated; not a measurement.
{"formula": "CaFeOS", "space_group": "P6_3mc", "property": "phonon spectrum", "method": {"name": "harmonic phonons by finite displacements in r²SCAN", "program": "Our DFT code for the forces and phonopy 4.13 for the dynamical matrices, with our own scripts for the force constants, their interpolation and the sums", "known_error": "In our tests of r²SCAN, 11 of 136 crystals with a measured structure had an imaginary mode, and in 7 crystals whose lowest mode was at 20i to 73i cm⁻¹, VASP's lay within 9 cm⁻¹ of it. Those tests had phonopy's usual interpolation, and not this one, which hasn't been tested against measurement. It's least sure for the softest sound waves, which it can make too stiff or too soft, above all in layers, chains or molecules."}, "notes": ["The force constants are from frozen waves at 6 distinct wavevectors, on a superlattice that is at least 7 Å across.", "Its magnetic state has less symmetry than its space group, as has any distortion that comes with it, which can split modes, and where it makes two kinds of one named point, the softer is listed.", "The LO–TO splitting is from Born charges and ε∞ found by perturbation theory in our DFT code with PBEsol+U, on the crystal as relaxed in PBEsol+U, with a U of 3.5 eV on Fe, so the longitudinal modes and the highest frequency are less sure than the rest.", "The zone's boundary is listed only where a wave doubles the cell.", "A negative frequency is an imaginary one.", "The remaining notes are on the crystal's structure and ground state.", "r²SCAN can choose the wrong magnetic order, or give one to a crystal that really has none.", "r²SCAN puts the magnetic metals Cr, Fe and Co too low in energy beside many of their compounds, so this crystal's energy above the hull may be too high."], "caution": "Some of these results are doubtful; see the notes after them.", "values": {"has_imaginary_modes": true, "most_imaginary_frequency_cm-1": -37, "most_imaginary_at": "M", "highest_frequency_cm-1": 671, "optical_frequencies_at_gamma_cm-1": [55, 85, 95, 101, 103, 132, 140, 175, 203, 247, 249, 260, 295, 303, 310, 339, 344, 347, 348, 586, 670], "frequencies_at_zone_boundary_cm-1": {"M": [-37, -4, 86, 119, 125, 133, 145, 146, 176, 186, 236, 242, 263, 273, 278, 288, 327, 329, 340, 346, 381, 386, 561, 561], "L": [-25, -25, 102, 102, 136, 136, 139, 139, 181, 181, 238, 238, 268, 268, 284, 284, 328, 328, 343, 343, 384, 384, 561, 561], "A": [36, 36, 49, 49, 79, 79, 100, 100, 124, 124, 222, 222, 248, 248, 291, 291, 306, 306, 342, 342, 348, 348, 670, 670]}, "dispersion_cm-1": {"(ζ, 0, 0)": {"ζ = 0": [0, 0, 0, 55, 85, 95, 101, 105, 133, 140, 175, 203, 249, 260, 275, 299, 303, 312, 344, 344, 348, 422, 586, 671], "ζ = 1/8*": [42, 43, 72, 77, 87, 109, 118, 126, 140, 148, 171, 199, 253, 254, 277, 284, 308, 310, 343, 345, 371, 420, 582, 644], "ζ = 1/4*": [74, 77, 82, 94, 110, 126, 134, 145, 176, 182, 201, 205, 240, 246, 282, 285, 314, 315, 341, 342, 389, 412, 572, 599], "ζ = 3/8*": [75, 90, 94, 110, 121, 139, 153, 157, 169, 189, 227, 234, 253, 267, 288, 292, 319, 320, 338, 339, 386, 398, 563, 571], "ζ = 1/2": [79, 94, 95, 109, 126, 146, 159, 163, 170, 177, 231, 237, 278, 284, 290, 297, 322, 323, 337, 339, 380, 389, 559, 562]}, "(ζ, ζ, 0)": {"ζ = 0": [0, 0, 0, 55, 85, 95, 101, 104, 133, 140, 175, 203, 249, 256, 260, 301, 303, 314, 340, 344, 348, 434, 586, 671], "ζ = 1/6*": [66, 76, 89, 106, 112, 122, 144, 152, 175, 185, 211, 215, 238, 244, 271, 275, 324, 325, 339, 341, 389, 409, 568, 589], "ζ = 1/4*": [66, 93, 107, 113, 128, 135, 162, 172, 189, 199, 229, 238, 251, 257, 284, 288, 326, 329, 342, 344, 374, 380, 559, 563], "ζ = 1/3*": [83, 86, 119, 126, 131, 144, 154, 163, 215, 222, 242, 245, 253, 255, 292, 295, 323, 325, 348, 351, 360, 360, 556, 557], "ζ = 1/2": [79, 94, 95, 109, 126, 146, 159, 163, 170, 177, 231, 237, 278, 284, 290, 297, 322, 323, 337, 339, 380, 389, 559, 562]}, "(0, 0, ζ)": {"ζ = 0": [0, 0, 0, 55, 85, 95, 101, 103, 132, 140, 175, 247, 249, 259, 273, 295, 303, 310, 339, 344, 347, 349, 669, 670], "ζ = 1/8*": [10, 13, 20, 53, 81, 96, 103, 105, 129, 135, 181, 247, 249, 254, 277, 294, 303, 310, 339, 344, 347, 349, 669, 670], "ζ = 1/4*": [19, 25, 40, 49, 71, 97, 103, 112, 115, 132, 194, 245, 247, 249, 282, 294, 303, 309, 340, 343, 347, 349, 669, 670], "ζ = 3/8*": [28, 38, 43, 60, 61, 98, 99, 102, 118, 128, 208, 234, 248, 249, 287, 293, 304, 307, 340, 343, 347, 348, 670, 670], "ζ = 1/2": [36, 36, 49, 49, 79, 79, 100, 100, 124, 124, 222, 222, 248, 248, 291, 291, 306, 306, 342, 342, 348, 348, 670, 670]}}, "density_of_states": {"bin_width_cm-1": 40, "percent_of_modes": [1, 6, 11, 13, 11, 9, 11, 9, 13, 7, 1, 0, 0, 2, 6, 1, 0], "percent_imaginary": 0.1}, "mean_frequency_cm-1": null, "zero_point_energy_meV_per_atom": null, "vibrational_entropy_J_per_K_mol_atoms": null, "isochoric_heat_capacity_J_per_K_mol_atoms": null}, "structure": {"cell": {"a": 3.753, "c": 11.154}, "sites": [["Ca", "2b", "1/3", "2/3", 0], ["Fe", "2a", 0, 0, 0.2342], ["O", "2a", 0, 0, 0.0678], ["S", "2b", "1/3", "2/3", 0.3164]], "relaxed_in": "r²SCAN", "starting_structure": "a measured one from the Crystallography Open Database"}, "ground_state": {"method": "r²SCAN", "program": "our DFT code", "energy_above_hull_meV_per_atom": 44, "magnetic_order": "antiferromagnetic"}, "notes_on_the_results": {"notes": ["For the interpolation, each force constant, apart from the dipoles' part, which is summed by Ewald's method, is shared among its pair's periodic images, with weights that fall as the seventh power of their distance, and the shares are then adjusted to meet Born and Huang's conditions of rotational invariance and zero stress. That leaves the modes at the superlattice's own wavevectors as they were calculated.", "There are imaginary modes at 2 of the 6 wavevectors that were calculated. The lowest calculated mode is 37i cm⁻¹ at M. It has 85% of its kinetic energy on Fe and 11% on S, and moves the atoms mostly perpendicular to c. Fe moves furthest. So the crystal would distort at 0 K, unless zero-point motion prevents it. Heat can make such a structure stable, which harmonic phonons can't show.", "The optical frequencies at Γ are without the shift of the longitudinal modes, which takes none above the highest.", "The sums over the modes don't count as values, since they need every mode to be real. With every imaginary mode, which is 0.1% of all, taken as a real one of the same size, the sums over the zone give a mean frequency of 251 cm⁻¹, a zero-point energy of 46.6 meV per atom, and at 298 K an entropy of 26.3 and a heat capacity of 21.6 J/(K·mol of atoms). The lowest gap in the spectrum runs from 439 to 556 cm⁻¹.", "The forces are those of its calculated antiferromagnetic order at 0 K.", "The dispersion's lines are in the reciprocal axes of the conventional cell, and run from Γ up to the wave that doubles the primitive cell. A point with * is interpolated, which is least sure for the lowest branches, and can make a real mode imaginary, or an imaginary one real. At ζ = 0 the longitudinal modes have their shift for that direction. On a superlattice under 10 Å across, a low mode with * can be off by half or more, as one was in our test of HfVGe. The moments make some equivalent directions unlike. Each line is only one of those, and its indices don't say which.", "The remaining notes are on the crystal's structure and ground state.", "In its magnetic order, a distortion shifts atoms by up to 0.08 Å, which is averaged out in the structure that is given.", "Without a U, the gap in r²SCAN of a compound with moments on an open d shell can be several times too narrow."]}, "run_times": {"this_property": ["Our DFT code, r²SCAN single point, 65 runs (spin-polarised): from 25 s (16 atoms, 192 k-points) to 3.5 min (32 atoms, 96 k-points) on 16 vCPUs, summing to 99 min.", "Our DFT code, PBEsol+U single point, 5 runs (16 atoms, spin-polarised): from 10 s (24 k-points, light settings) to 26 s (150 k-points) on 4 vCPUs (AMD EPYC), summing to 83 s.", "Our DFT code, PBEsol+U search for the lowest filling of the orbitals, 2 runs (16 atoms, 18 k-points, spin-polarised, light settings): 19 to 27 s each on 4 vCPUs (AMD EPYC).", "Our DFT code, PBEsol+U relaxation (16 atoms, 36 k-points, spin-polarised, 7 steps): 27 s on 4 vCPUs (AMD EPYC).", "Our DFT code, PBEsol+U single point with band energies, 3 runs (16 atoms, 150 k-points, spin-polarised): from 20 s (bands at 20 k-points) to 34 s (bands at 79 k-points) on 16 vCPUs (AMD EPYC), summing to 77 s.", "Our DFT code, PBEsol+U DFPT permittivity and Born charges with their ground state (16 atoms, 60 k-points, 240-point k-mesh for the field's response in a reduced basis, spin-polarised): 3.3 min on 16 vCPUs (AMD EPYC).", "phonopy, phonon spectrum and thermal properties from given force constants (8 atoms): 2 s on 4 vCPUs (AMD EPYC).", "phonopy, phonon spectrum and thermal properties from given force constants (8 atoms): 18 s on 1 vCPU (Intel Xeon).", "phonopy, phonon density of states from given force constants (8 atoms): 7 s on 1 vCPU (Intel Xeon).", "phonopy, phonon dispersion from given force constants (8 atoms): 1 s on 1 vCPU (Intel Xeon).", "Together these used 28 vCPU-hours."]}}